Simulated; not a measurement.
{"material": "amorphous Si₈₇Al₁₃ oxynitride with 22% N", "family": "silicate glasses and oxynitrides", "design": {"base": "Si", "second": "Al", "second_percent": 13, "third": null, "third_percent": 0, "fourth": null, "fourth_percent": 0, "nitrogen": 22}, "nominal_atomic_percent": {"Al": 4.74, "N": 13.98, "O": 49.57, "Si": 31.71}, "method": "One cell of this glass, which learned potentials quenched from the melt and DFT then relaxed. One cell's values scatter about the glass's. Springs kept the hot anions from pairing. So fast a quench leaves more disorder than a real glass has, and the composition may really crystallise or unmix. VASP then calculated the cells in r²SCAN+rVV10 at one k-point, without spin. A cell counts as relaxed if no force is over 0.15 eV/Å. A learned potential proposes how the ions follow a strain or a field, and directions in which it slides are pinned. That can leave one cell's modulus a fifth too high. The moduli are Voigt's averages, an upper bound. Neighbours are counted within 1.32 times the cation's usual distance to its three nearest anions, and their means are over the cations. The mean bond length averages each kind of bond's median. The formation energy is from the elements' crystals and molecules, whose runs had their own cutoff and k-meshes, with no correction. The electrons' responses are plain r²SCAN's. The spectrum is of independent electrons on a finer mesh, with the empty bands raised by HSE06's shift. Tauc's line is fitted where α is 30,000 to 200,000 per cm, and no gap is given where it ends well below the cells' lowest transitions. The index is at 633 nm, from ε∞ in a finite field, with that spectrum's dispersion.", "check_against_measurements": {"summary": "Against measurements on dense films and bulk glasses of oxides and oxynitrides, this method's mean error, and its root-mean-square error in a change, were: density 1% low and 5% (45 cases); Young's modulus 18% low and 21% (29 cases); index 1% high and 3% (34 cases); dielectric constant κ 3% low and 37% (76 cases); Tauc gap 13% low and 23% (31 cases, and 1 with no value). Over amorphous materials of all sorts, they were 1% high and 2% for 50 bond lengths, and 1% high and 13% for 53 coordination numbers. No formation energy or thermal conductivity was compared.", "properties": {"density": {"bar": "met", "least_change_taken_as_resolved": "12%"}, "Young's modulus": {"bar": "missed, with an error in a change of 21% (23% among films), against a bar of 11% and 64% for predicting no change", "least_change_taken_as_resolved": "26%"}, "refractive index": {"bar": "missed, with an error in a change of 4.1% among films, against a bar of 3.5% and 19% for predicting no change", "least_change_taken_as_resolved": "7%"}, "dielectric constant κ": {"bar": "missed, with an error in a change of 37% (45% among films), against a bar of 15% and 90% for predicting no change", "least_change_taken_as_resolved": "57%"}, "Tauc gap": {"bar": "missed, with an error in a change of 23%, against a bar of 9% and 39% for predicting no change", "least_change_taken_as_resolved": "26%"}, "mean bond length": {"bar": "missed, with an error in a change of 2.7% among films, against a bar of 2% and 22% for predicting no change", "least_change_taken_as_resolved": "4%"}, "mean coordination number": {"bar": "missed, with an error in a change of 13% (15% among films), against a bar of 10% and 69% for predicting no change", "least_change_taken_as_resolved": "17%"}}}, "atoms_in_the_cell": {"Al": 5, "N": 13, "O": 48, "Si": 30}, "density_g_per_cm3": 2.487, "youngs_modulus_gpa": 92.488, "mean_coordination": 4.029, "mean_bond_length_angstrom": 1.687, "formation_energy_ev_per_atom": -2.461, "static_dielectric_constant": 5.327, "refractive_index": 1.603, "tauc_gap_ev": 6.005, "bulk_modulus_gpa": 56.549, "shear_modulus_gpa": 37.676, "electronic_dielectric_constant": 2.529, "hse06_gap_between_levels_at_gamma_ev": 4.49, "failures": [], "structure_from_the_learned_potential": {"cubic_cell_side_angstrom": 10.899, "positions_angstrom": {"Al": [[0.489, 7.371, 1.524], [2.023, 10.52, 0.32], [4.645, 3.492, 1.284], [10.258, 9.99, 0.858], [5.768, 9.55, 8.4]], "N": [[1.29, 0.389, 4.258], [7.053, 4.799, 9.855], [0.605, 6.289, 3.056], [6.051, 10.224, 10.147], [1.413, 7.232, 5.822], [3.26, 2.013, 8.092], [2.924, 7.214, 7.748], [5.56, 8.193, 2.862], [9.952, 8.165, 0.811], [9.896, 3.635, 6.189], [3.014, 9.599, 3.673], [0.484, 10.734, 10.44], [4.649, 3.017, 10.371]], "O": [[7.712, 4.684, 1.749], [5.686, 2.652, 2.371], [10.039, 6.266, 5.323], [7.712, 3.67, 4.357], [10.105, 10.093, 8.07], [3.018, 3.581, 1.794], [5.484, 7.866, 8.265], [1.919, 2.672, 10.46], [8.709, 10.369, 4.983], [1.144, 9.707, 1.735], [5.765, 1.706, 6.749], [9.39, 5.857, 10.193], [4.645, 5.307, 8.709], [1.044, 3.432, 3.843], [7.548, 6.364, 3.75], [3.965, 7.546, 5.004], [3.439, 0.641, 10.631], [3.225, 7.371, 2.24], [7.192, 1.365, 8.925], [7.447, 7.028, 0.507], [4.567, 10.548, 7.743], [0.207, 7.708, 8.306], [8.99, 8.345, 6.727], [8.431, 1.7, 6.73], [0.535, 5.339, 7.487], [8.934, 0.021, 10.242], [7.224, 1.357, 0.703], [8.126, 8.84, 3.019], [9.951, 1.909, 4.002], [8.67, 8.207, 9.316], [3.486, 9.342, 0.443], [9.1, 3.501, 8.79], [5.373, 5.085, 0.667], [10.543, 1.602, 8.355], [0.517, 4.192, 1.37], [5.12, 0.183, 1.672], [7.168, 10.255, 7.208], [9.666, 4.437, 3.462], [6.886, 8.427, 5.261], [7.239, 0.562, 3.207], [8.777, 5.7, 7.614], [1.087, 1.723, 1.942], [4.127, 7.12, 10.369], [9.649, 10.762, 2.313], [2.612, 9.589, 6.245], [1.681, 7.313, 0.273], [0.266, 8.657, 3.902], [3.674, 0.97, 5.567]], "Si": [[7.998, 4.917, 3.311], [1.673, 3.048, 1.107], [4.228, 1.119, 7.132], [8.474, 10.389, 3.342], [7.083, 1.073, 7.345], [4.286, 6.911, 8.744], [9.557, 2.586, 7.541], [3.317, 2.173, 9.691], [0.657, 1.81, 3.552], [2.906, 7.983, 6.143], [4.054, 8.188, 3.459], [8.56, 4.987, 9.08], [10.341, 0.258, 9.249], [9.267, 3.208, 4.664], [1.335, 9.79, 3.357], [1.265, 6.795, 7.475], [7.973, 9.339, 5.987], [10.033, 5.293, 6.636], [8.911, 7.374, 10.708], [2.777, 10.68, 5.028], [6.932, 7.939, 3.67], [0.377, 4.638, 2.926], [6.326, 1.224, 2.063], [7.343, 0.478, 10.269], [0.346, 7.119, 4.543], [5.377, 4.418, 9.832], [6.982, 5.491, 0.541], [3.189, 7.658, 0.648], [9.741, 8.536, 8.139], [4.713, 10.503, 0.235]]}}, "structure_relaxed_by_dft": {"cubic_cell_side_angstrom": 10.878, "positions_angstrom": {"Al": [[0.498, 7.419, 1.529], [2.026, 10.462, 0.325], [4.622, 3.486, 1.293], [10.197, 9.992, 0.819], [5.781, 9.517, 8.392]], "N": [[1.292, 0.398, 4.249], [7.026, 4.789, 9.833], [0.605, 6.293, 3.041], [6.06, 10.178, 10.149], [1.411, 7.225, 5.812], [3.252, 2.002, 8.061], [2.918, 7.205, 7.739], [5.541, 8.189, 2.831], [9.918, 8.166, 0.805], [9.883, 3.632, 6.179], [3.003, 9.577, 3.668], [0.502, 10.688, 10.407], [4.636, 2.991, 10.357]], "O": [[7.699, 4.674, 1.739], [5.665, 2.662, 2.39], [10.019, 6.254, 5.315], [7.692, 3.671, 4.358], [10.047, 10.086, 8.048], [2.989, 3.579, 1.78], [5.482, 7.837, 8.24], [1.909, 2.654, 10.425], [8.715, 10.358, 4.978], [1.141, 9.642, 1.728], [5.778, 1.714, 6.737], [9.364, 5.848, 10.179], [4.618, 5.278, 8.69], [1.032, 3.432, 3.828], [7.526, 6.364, 3.734], [3.971, 7.539, 5.001], [3.432, 0.618, 10.603], [3.213, 7.336, 2.247], [7.206, 1.346, 8.92], [7.41, 7.023, 0.498], [4.6, 10.534, 7.731], [0.203, 7.709, 8.297], [8.978, 8.314, 6.694], [8.435, 1.687, 6.721], [0.528, 5.334, 7.489], [8.937, 0.011, 10.262], [7.207, 1.361, 0.716], [8.116, 8.836, 3.009], [9.917, 1.905, 3.99], [8.626, 8.195, 9.287], [3.49, 9.307, 0.458], [9.09, 3.491, 8.778], [5.347, 5.071, 0.668], [10.552, 1.6, 8.338], [0.488, 4.176, 1.348], [5.096, 0.197, 1.683], [7.173, 10.225, 7.199], [9.644, 4.44, 3.45], [6.855, 8.439, 5.234], [7.228, 0.568, 3.216], [8.745, 5.692, 7.601], [1.075, 1.708, 1.93], [4.133, 7.095, 10.351], [9.65, 10.755, 2.307], [2.616, 9.58, 6.245], [1.68, 7.298, 0.265], [0.246, 8.651, 3.898], [3.702, 0.955, 5.542]], "Si": [[7.977, 4.914, 3.302], [1.649, 3.035, 1.089], [4.241, 1.12, 7.109], [8.473, 10.383, 3.339], [7.087, 1.063, 7.338], [4.281, 6.886, 8.723], [9.559, 2.581, 7.528], [3.309, 2.15, 9.665], [0.648, 1.811, 3.54], [2.905, 7.972, 6.136], [4.046, 8.173, 3.452], [8.536, 4.974, 9.067], [10.342, 0.257, 9.228], [9.248, 3.206, 4.66], [1.322, 9.775, 3.35], [1.261, 6.789, 7.469], [7.965, 9.322, 5.966], [10.006, 5.289, 6.63], [8.882, 7.366, 10.686], [2.771, 10.661, 5.018], [6.912, 7.936, 3.645], [0.377, 4.643, 2.902], [6.307, 1.235, 2.079], [7.338, 0.465, 10.272], [0.342, 7.111, 4.533], [5.352, 4.397, 9.819], [6.958, 5.481, 0.539], [3.192, 7.622, 0.654], [9.707, 8.519, 8.116], [4.714, 10.471, 0.249]]}}, "run_times": ["melt and quench on the learned potential PET-MAD-S 1.6 (with VASP's single points, to correct its pressure), 6 runs (96 to 104 atoms): 5,469 to 7,789 s each on 4 vCPUs (AMD EPYC).", "r²SCAN+rVV10 relaxation in VASP, 6 runs (96 to 104 atoms): 220 to 524 s each on 16 vCPUs (AMD EPYC, Intel Xeon).", "r²SCAN response to a field in VASP, 4 runs (96 to 104 atoms): 1,194 to 2,447 s each on 16 vCPUs (AMD EPYC, Intel Xeon).", "r²SCAN+rVV10 force constants in VASP, 4 runs (96 to 104 atoms): 389 to 604 s each on 16 vCPUs (AMD EPYC, Intel Xeon).", "r²SCAN+rVV10 elastic constants in VASP, 6 runs (96 to 104 atoms): 537 to 1,073 s each on 16 vCPUs (AMD EPYC, Intel Xeon).", "HSE06 levels in VASP, 4 runs (96 to 104 atoms): 106 to 133 s each on 16 vCPUs (AMD EPYC).", "r²SCAN optical spectrum in VASP, 4 runs (96 to 104 atoms): 468 to 607 s each on 16 vCPUs (AMD EPYC, Intel Xeon).", "r²SCAN response to a field in VASP (again, by damped steps, as the Born charges had missed their sum rule), 2 runs (96 to 104 atoms): 1,887 to 3,807 s each on 16 vCPUs (AMD EPYC)."]}